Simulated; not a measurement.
{"formula": "Mg5Pd6Si", "space_group": "Cmmm", "property": "surface energy and work function", "of": {"face": "(0 1 0)", "termination": "2 Mg, with 2 Pd at 0.19 Å beneath it as cut"}, "method": {"name": "r²SCAN on a slab", "program": "dft", "known_error": "In our r²SCAN tests, work functions were 0.2 eV too low on average and up to 0.7 (37 faces of 16 crystals), and five elements' mean surface energies within 21% of measurement; compounds' are untested."}, "notes": ["The surface stress is rough: in our test on one face of a metal, it went from 0.8 to 1.9 N/m with the mesh and the thickness.", "The cut breaks 29.1 Mg–Pd (2.74 to 2.83 Å) and 14.6 Mg–Mg (3.07 to 3.10 Å) bonds per nm², for the two new faces together.", "The slab is bare and stoichiometric. A learned potential (PET-OMat) chose its cut and starting positions, from which r²SCAN relaxed it. A reconstruction may have been missed, and no other thickness was tried."], "structure": {"cell": {"a": 4.459, "b": 13.365, "c": 6.158}, "sites": [["Mg", "2a", 0, 0, 0], ["Mg", "4i", 0, 0.3305, 0], ["Mg", "4j", 0, 0.3287, 0.5], ["Pd", "4l", 0, 0.5, 0.2667], ["Pd", "8n", 0, 0.1563, 0.2605], ["Si", "2d", 0, 0, 0.5]], "relaxed_in": "r²SCAN", "starting_structure": "a calculated one from the Alexandria database", "slab": {"atoms": 24, "thickness_A": 13.4, "surface_cell": {"a": 4.46, "b": 6.16, "gamma": 90.0}}}, "values": {"surface_energy_J_per_m2": 1.11, "work_function_eV": 4.12, "tensile_surface_stress_averaged_over_directions_N_per_m": 1.3, "outer_atoms_move_out_from_slab_middle_A": {"Mg": {"least": 0.01, "greatest": 0.18}}}, "ground_state": {"method": "r²SCAN", "program": "dft", "energy_above_hull_meV_per_atom": 10, "magnetic_order": "none"}, "run_times": {"this_property": ["The learned potential PET-OMat, first guess at the structure, which DFT may not use (12 atoms): 8 s on 4 vCPUs (AMD EPYC).", "The learned potential PET-OMat, screening and relaxations of candidate slabs, 3 runs (at most 112 atoms): from 52 s (1 face) to 4.3 min (14 faces) on 16 vCPUs, summing to 6.1 min.", "r²SCAN relaxation in a fixed cell, 6 runs (cell with vacuum): from 36 s (48 atoms, 30 k-points, 5 steps) to 5.3 min (72 atoms, 20 k-points, 4 steps) on 16 vCPUs, summing to 12 min.", "r²SCAN single point, 12 runs: from 27 s (12 atoms, 1,144 k-points) to 6.3 min (72 atoms, 42 k-points, cell with vacuum) on 16 vCPUs, summing to 18 min.", "Together these used 9.8 vCPU-hours.", "These runs were for 6 cuts of its faces together."]}}